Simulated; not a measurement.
{"formula": "Ca5Y3Se8", "space_group": "R-3m", "property": "plasma frequency and Fermi velocity", "method": {"name": "r²SCAN+rVV10", "program": "The DFT code and BoltzTraP2 26.3.1", "known_error": "In our tests on 28 metals, its plasma frequencies missed the measured ones by 13% in the median and were mostly too high, most of all in the magnets Fe and FeSn, at 1.7 and 2.6 times the measured."}, "notes": ["BoltzTraP2 interpolated the bands from 417 irreducible k-points. The sums over the Fermi surface are at 300 K, without spin–orbit coupling. The plasma frequency is Drude's, unscreened. All electrons are taken to have one mean free path λ, which isn't calculated. Correlations that make electrons heavier are left out."], "values": {"plasma_frequency_eV": 3.86, "rms_fermi_velocity_1e5_m_per_s": 6.59, "resistivity_times_mean_free_path_1e-16_ohm_m2": 23.0, "lowest_plasma_frequency_eV": 3.43, "highest_plasma_frequency_eV": 4.06, "resistivity_times_mean_free_path_along_best_axis_1e-16_ohm_m2": 21.6, "resistivity_times_mean_free_path_along_worst_axis_1e-16_ohm_m2": 26.5}, "structure": {"cell": {"a": 8.214, "c": 20.277}, "sites": [["Ca", "3a", 0, 0, 0], ["Ca", "3b", 0, 0, 0.5], ["Ca", "9d", 0.5, 0, 0.5], ["Y", "9e", 0.5, 0, 0], ["Se", "6c", 0, 0, 0.2512], ["Se", "18h", 0.1656, 0.8344, 0.5845]], "relaxed_in": "r²SCAN+rVV10", "starting_structure": "a calculated one from the Alexandria database"}, "ground_state": {"method": "r²SCAN+rVV10", "program": "dft", "energy_above_hull_meV_per_atom": 15, "magnetic_order": "none"}, "notes_on_the_results": {"notes": ["The plasma frequency is 4.06 eV in the ab plane and 3.43 along c, with a root mean square of 3.86. On their own k-mesh, these sums have 0.32 states per eV and atom at the Fermi level.", "The resistivity times λ is 21.6 × 10⁻¹⁶ Ω m² in the ab plane and 26.5 along c, with a harmonic mean of 23.0."]}, "run_times": {"this_property": ["r²SCAN+rVV10 single point with band energies, 7 runs (16 atoms, 5×5×5 k-mesh): from 13 s (bands at 32 k-points) to 40 s (bands at 320 k-points) on 16 vCPUs (AMD EPYC), summing to 3.5 min.", "BoltzTraP2, band interpolation and Boltzmann transport, 4 runs (16 atoms, 4 bands): from 3 s (32 irreducible k-points) to 5 s (417 irreducible k-points) on 4 vCPUs (AMD EPYC), summing to 14 s.", "Together these used 57 vCPU-minutes."]}}